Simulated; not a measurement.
{"step": "Ta(CH3O)4* → Ta(CH3O)3* + CH3O*", "face": "Al₃Ta(110)", "about": "Part of a network of reactions for the thermal atomic layer deposition of Al3Ta on itself. The slab was cut from the crystal at rev-vdW-DF2's lattice (a = 3.846, c = 8.550 Å), and is 8.1 Å thick, with its lowest 57% of atoms held and Al outermost. In rev-vdW-DF2 it had the lowest surface energy of 23 endings of 9 low-index faces that aren't polar, each in its smallest cell, at chemical potentials midway between those of the film's equilibria with its two neighbouring solids. In rev-vdW-DF2's tests of this slab with Cl, CO and an adatom, a finer k-mesh than the energies' moved an energy of adsorption by up to 0.01 eV (0.7%), a wider cell (where the site was the same) by 0.01 eV (0.6%), and more held layers by 0.04 eV (2.3%), where the percentages are of those energies' mean size.", "method": "Plane-wave PAW DFT in our DFT code. rev-vdW-DF2 made the structures and vibrations, from starts that learned potentials proposed, and r²SCAN+rVV10, optB88-vdW and RPBE are single points on those structures. optB88-vdW is close kin to rev-vdW-DF2, so their agreement shows little, and RPBE has no dispersion, so it binds large fragments too weakly. A star marks what is adsorbed. Each fragment is alone in its cell on a clean face, where a film that grows is crowded and rough. Energies are electronic, with no zero-point energy unless they say so. The slab is Al66Ta18, with its lowest 48 atoms held, in a cell of 1.40 nm² by 25 Å, with a dipole correction. Its k-mesh is 2×2 shifted for structures and 3×3 for energies, which are extrapolated from a Gaussian smearing of 0.2 eV. Each energy had a search for lower electronic states. rev-vdW-DF2's also tested for a magnet, and the other methods have spin only where it found one. Wavenumbers are with the slab held still, so by the reduced mass the stretch of a bond to one of its atoms is too low, by up to about half where that atom is much the lighter. Reactants and products are each at their lowest found, and apart, from runs that aren't among those timed here. Atoms count as bonded within 1.22 times the sum of their covalent radii plus 0.1 Å, and hollows of different stacking aren't told apart.", "search": "The learned potential PET-MAD began 18 scans and 40 guesses with the bonds half made, and refined the lowest, which it also tried at 24 other places. Another learned potential climbed from 32 copies of the lowest tops. DFT tried 4 of the lowest paths, and a lower one may exist. Moves between sites and conformers are taken to be faster than the step. One calculator jumped between all these structures, which is the likely cause of any warning on its trajectory's energy.", "known_errors": ["Against 15 barriers of small molecules on Ru, Rh, Ir and NiAl, derived from measurements (three are those of functionals that match molecular beams, one of them RPBE), the mean absolute error was 0.41 eV (46% of the mean size) in rev-vdW-DF2, 0.50 (55%) in r²SCAN+rVV10, 0.35 (39%) in optB88-vdW and 0.16 (18%) in RPBE. On average rev-vdW-DF2 put the 7 from the gas 0.56 eV (77%) too low, the 5 splittings on the surface 0.29 eV (31%) too low and the 3 recombinations 0.28 eV (22%) too high. In rev-vdW-DF2, 29 differences between them of over 0.2 eV (0.87 on average) were 58% off, and 86% had the right sign. So rev-vdW-DF2 missed our pass mark (0.2 eV and 25%, with differences under 50% off and 85% right in sign). RPBE met it. Trends between faces are barely tested. No measured case had a halogen, a precursor or a large ligand, or was on Mo or a silicide.", "In all 26 whole reactions that were checked against tabulated enthalpies (of metal halides, carbonyls and RuO₄), all four methods put the way from the gaseous precursor to the film too far uphill, by a mean 1.6 to 1.9 eV a molecule (47% to 57% of the mean size). Their spread doesn't show this error, and how it's shared among the steps is unknown.", "A random 162 steps were searched again on PET-MAD alone, about three times as hard and from another seed. In rev-vdW-DF2 its top was over 0.1 eV lower (about 14% of a typical barrier) in 24, and that much higher in 11. Only 10 of the lower ones were converged saddles that lead to the products, and those were at most 0.5 eV lower.", "As a test of the program alone, VASP made r²SCAN+rVV10 single points on the same structures for 1099 steps of smaller fragments without spin. Its barriers differed from our DFT code's by a mean 0.004 eV (0.6% of their mean size), and by at most 0.03."], "outcome": "The top is a saddle that was converged on DFT's forces, with a negative curvature along its mode. DFT relaxations from its two sides gave the structures before and after it. Those could stop at 0.05 eV/Å, so either may be a shelf and no true minimum.", "top_above_the_reactants_eV": {"rev-vdW-DF2": 1.05, "r²SCAN+rVV10": 1.19, "optB88-vdW": 1.04, "RPBE": 0.64, "range": "0.55 eV, 56% of their mean size (0.15 eV without RPBE)"}, "reaction_energy_eV": {"rev-vdW-DF2": 0.37, "r²SCAN+rVV10": 0.45, "optB88-vdW": 0.36, "RPBE": 0.22, "range": "0.23 eV, 66% of their mean size (0.09 eV without RPBE)", "signs": "agree"}, "rates": {"about": "By transition-state theory, at kT/h over the highest in free energy of the top and the two sides, with no tunnelling, diffusion or count of equivalent paths. Where two fragments meet, a constant is per site, and is to be multiplied by both coverages. The adsorbate's atoms vibrate harmonically on a rigid slab, with imaginary modes and those under 50 cm⁻¹ raised to that, which understates the entropy of what is loosely bound.", "°C": [200, 300, 400], "forward": {"rev-vdW-DF2_zero_point_change_to_the_top_eV": -0.04, "rev-vdW-DF2_prefactor_over_the_top_at_300_°C_per_s": "1.3e+14", "log10_rate_constant_per_s": {"rev-vdW-DF2": [3.3, 5.3, 6.6], "r²SCAN+rVV10": [1.8, 4.0, 5.5], "optB88-vdW": [3.4, 5.3, 6.7], "RPBE": [7.6, 8.8, 9.6], "range": [5.8, 4.8, 4.1], "range_without_RPBE": [1.6, 1.3, 1.2]}}, "backward": {"rev-vdW-DF2_zero_point_change_to_the_top_eV": -0.03, "rev-vdW-DF2_prefactor_over_the_top_at_300_°C_per_s": "6.5e+13", "log10_rate_constant_per_s": {"rev-vdW-DF2": [6.8, 8.1, 9.0], "r²SCAN+rVV10": [6.2, 7.6, 8.5], "optB88-vdW": [6.9, 8.1, 9.0], "RPBE": [9.6, 10.3, 10.9], "range": [3.4, 2.7, 2.4], "range_without_RPBE": [0.7, 0.5, 0.5]}}}, "in_rev-vdW-DF2": {"apart": {"Ta(CH3O)4*": "Ta to 4 Al and 1 Ta; O to 1 Al (×4)", "Ta(CH3O)3*": "Ta to 4 Al and 1 Ta; O to 1 Al (×3)", "CH3O*": "O to 2 Al"}, "along_the_path": {"before": {"eV_against_the_top_on_the_structures_mesh": -1.04, "parting_Ta1–O21_Å": 2.05, "bonded": "Ta to 4 Al and 1 Ta; O to 1 Al (×4)"}, "top": {"eV_against_the_top_on_the_structures_mesh": 0.0, "parting_Ta1–O21_Å": 3.21, "bonded": "Ta to 4 Al and 1 Ta; O to 1 Al (×3)"}, "after": {"eV_against_the_top_on_the_structures_mesh": -0.24, "parting_Ta1–O21_Å": 3.76, "bonded": "Ta to 4 Al and 1 Ta; O to 1 Al (×2); O to 2 Al"}}, "at_the_top": {"bonds_to_the_slab_Å": {"Ta1–Al(s)": [2.66, 2.88, 3.03, 3.21], "Ta1–Ta(s)": [2.84], "O6–Al(s)": [1.95], "O16–Al(s)": [1.88], "O21–Al(s)": [1.83]}, "own_bonds_Å": {"Ta1–O6": 1.99, "C2–O6": 1.44, "Ta1–O11": 1.93, "C7–O11": 1.41, "Ta1–O16": 2.1, "C12–O16": 1.44, "C17–O21": 1.43}, "bader_charge_e": -1.86, "bader_charges_e": {"Ta1": 1.16, "C2": 0.46, "O6": -1.3, "C7": 0.53, "O11": -1.12, "C12": 0.47, "O16": -1.33, "C17": 0.49, "O21": -1.36}, "work_function_eV": {"clean": 4.01, "with_it": 3.29}, "d_band_centre_of_the_bonded_atoms_when_clean_eV": 0.47, "largest_move_of_a_slab_atom_Å": 0.17, "wavenumbers_cm-1": "129i 30 45 57 62 71 75 77 85 89 108 126 129 141 149 152 185 196 206 228 273 325 348 410 446 461 475 986 1005 1013 1074 1126 1128 1128 1129 1133 1144 1147 1148 1408 1410 1412 1414 1428 1430 1430 1434 1438 1441 1444 1445 2872 2874 2924 2927 2929 2942 2955 2961 2998 3010 3014 3024", "structure_Å": "Ta1 0.00 0.00 1.53; C2 -2.35 1.37 3.08; H3 -3.06 0.56 3.28; H4 -2.89 2.32 2.95; H5 -1.62 1.45 3.90; O6 -1.65 1.06 1.86; C7 1.74 1.39 3.84; H8 1.22 2.03 4.57; H9 2.49 0.79 4.37; H10 2.25 2.03 3.10; O11 0.81 0.54 3.19; C12 1.71 -2.25 3.03; H13 1.16 -1.97 3.93; H14 1.85 -3.34 2.98; H15 2.70 -1.75 3.03; O16 0.96 -1.84 1.87; C17 -2.44 -3.06 2.77; H18 -1.43 -3.19 3.19; H19 -2.79 -4.05 2.41; H20 -3.11 -2.72 3.58; O21 -2.43 -2.10 1.73; Ta(s) -0.25 -0.28 -1.28; Al(s) -1.65 1.86 0.08; Al(s) 1.16 -2.40 0.09; Al(s) 1.18 1.94 0.14; Al(s) -1.64 -2.37 0.10"}}, "run_times": ["a search for a fragment's poses with the learned potential PET-MAD (105 atoms): 1,179 s on 16 vCPUs (AMD EPYC).", "a search for a step's saddles with the learned potential PET-MAD (105 atoms): 1,827 s on 16 vCPUs (AMD EPYC).", "rev-vdW-DF2 search for a saddle and its ends in our DFT code, with the learned potential PET-MAD choosing the steps, 2 runs (105 atoms): 610 to 1,307 s each on 16 vCPUs (AMD EPYC, Intel Xeon).", "rev-vdW-DF2 relaxation of a slab in our DFT code (84 atoms): 35 s on 16 vCPUs (AMD EPYC).", "rev-vdW-DF2 single point on a slab in our DFT code, with a search for lower electronic states, 3 runs (84 to 105 atoms): 18 to 576 s each on 16 vCPUs (AMD EPYC, Intel Xeon).", "r²SCAN+rVV10 single point on a slab in our DFT code, with a search for lower electronic states, 2 runs (84 to 105 atoms): 126 to 146 s each on 16 vCPUs (AMD EPYC).", "optB88-vdW single point on a slab in our DFT code, with a search for lower electronic states, 2 runs (84 to 105 atoms): 29 to 161 s each on 16 vCPUs (AMD EPYC, Intel Xeon).", "RPBE single point on a slab in our DFT code, with a search for lower electronic states, 2 runs (84 to 105 atoms): 28 to 54 s each on 16 vCPUs (AMD EPYC).", "searches for saddles and their ends with a learned potential, and not DFT (105 atoms): 30 s on one shared H100.", "rev-vdW-DF2 force constants of an adsorbate by finite differences in our DFT code, 4 runs (105 atoms): 544 to 1,719 s each on 16 vCPUs (AMD EPYC, Intel Xeon)."]}